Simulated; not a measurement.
{"formula": "Sr4V4O11", "space_group": "Pm", "property": "piezoelectric response", "method": {"name": "r²SCAN+U (U = 1 eV on V), from the Berry phases and stresses of strained cells, the Born charges and the vibrations at Γ, at 0 K, with those charges from Berry phases, and with the electronic permittivity in HSE06, in its magnetic order", "program": "dft", "known_error": "In our tests of r²SCAN on three crystals like wurtzite, d₃₃ was 2 to 20% from the measured one, and a soft crystal's coefficients, or those whose electrons' and atoms' parts largely cancel, can be much further off; none of those tests was on a magnet."}, "notes": ["Perturbation theory here doesn't take r²SCAN with spin, so the electronic permittivity, on which k² and g rest in part, is HSE06's. In our tests HSE06's electronic permittivity was 5% below the measured one in MnO, and 7 to 25% below PBEsol+U's in four oxides.", "The coefficients are the independent ones of one domain, in Voigt's notation, with x along a and y in the plane of a and b. e is for a held strain, and d for a free crystal. Both change sign in the inverted crystal.", "The remaining notes are on the crystal's structure and ground state.", "In our tests on oxides, the gap in r²SCAN with a U missed measured ones by 0.5 eV on average, and was about as often too wide as too narrow.", "r²SCAN+U can choose the wrong magnetic order, or give one to a crystal that really has none."], "caution": "The crystal's structure or ground state is in some doubt; see the notes after the results.", "values": {"largest_longitudinal_e_C_per_m2": 1.37, "largest_longitudinal_d_pC_per_N": 6.7, "largest_shear_d_pC_per_N": 9.2, "size_of_hydrostatic_d_pC_per_N": 3.8, "largest_longitudinal_g_mV_m_per_N": 23.1, "largest_thickness_coupling_k2_percent": 2.6, "largest_shear_thickness_coupling_k2_percent": 1.9, "largest_clamped_film_e31f_C_per_m2": 0.77, "largest_harvesting_figure_GPa": 2.2, "e_C_per_m2": {"e11": -1.1, "e12": -0.17, "e13": -0.15, "e15": -0.25, "e24": 0.38, "e26": -0.09, "e31": -0.78, "e32": 0.1, "e33": 0.02, "e35": -0.24}, "d_pC_per_N": {"d11": -5.2, "d12": 1.2, "d13": 0.6, "d15": -2.9, "d24": 5.4, "d26": -2.3, "d31": -4.1, "d32": 1.7, "d33": 0.8, "d35": -3.0}, "elastic_constants_GPa": {"C11": 236, "C12": 102, "C13": 73.7, "C22": 285, "C23": 98.2, "C33": 239, "C44": 78.6, "C55": 73.0, "C66": 88.8, "C15": 11.2, "C25": 12.0, "C35": 10.2, "C46": 20.8}}, "structure": {"cell": {"a": 5.548, "b": 7.708, "c": 5.529, "beta": 90.72}, "sites": [["Sr", "2c", 0, 0.2295, 0], ["Sr", "2c", 0.4829, 0.2366, 0.5016], ["V", "1a", 0.506, 0, 0.9948], ["V", "1a", 0.9897, 0, 0.5014], ["V", "1b", 0.4586, 0.5, 0.0162], ["V", "1b", 0.9864, 0.5, 0.4824], ["O", "1a", 0.2489, 0, 0.2494], ["O", "1a", 0.2424, 0, 0.7568], ["O", "1a", 0.7413, 0, 0.7447], ["O", "1a", 0.7486, 0, 0.2451], ["O", "1b", 0.1974, 0.5, 0.2078], ["O", "1b", 0.2658, 0.5, 0.7266], ["O", "1b", 0.6924, 0.5, 0.3206], ["O", "2c", 0.5325, 0.2718, 0.98], ["O", "2c", 0.9871, 0.2478, 0.5087]], "relaxed_in": "r²SCAN+U (U = 1 eV on V)", "starting_structure": "a calculated one from the Open Quantum Materials Database"}, "ground_state": {"method": "r²SCAN+U", "program": "dft", "energy_above_hull_meV_per_atom": 31, "magnetic_order": "ferromagnetic", "kind_of_order_is_decided_in_this_method": false}, "notes_on_the_results": {"notes": ["The longitudinal e is largest in size along (x, y, z) = (0.93, 0.00, 0.37), at −1.37 C/m². Of that, +0.34 comes from the electrons with the atoms held, and −1.71 from the atoms' shifts.", "A plate's most nearly longitudinal thickness vibration has a coupling k² of up to 2.6%, with the plate's normal along (x, y, z) = (0.96, 0.00, 0.29). Along it, the static permittivity with the cell held is 31.4, and the stiffness against stretching is 246 GPa. A shear thickness vibration's k² is up to 1.9%, with the normal along (x, y, z) = (0.53, 0.41, 0.74). Its motion is along (x, y, z) = (0.85, −0.35, −0.40), with an e of 0.70 C/m² in size and a stiffness at zero field of 76.4 GPa. The static permittivity along that normal is 36.8.", "In a film that its substrate holds in the plane, the transverse coefficient e₃₁,f, which is the charge on its faces for a stretch in the plane, is up to 0.77 C/m² in size, with the film's normal along (x, y, z) = (0.06, 0.36, 0.93). With that normal, e₃₁,f is −0.77 C/m² for a stretch along (x, y, z) = (1.00, −0.06, −0.04), against −0.06 for one across that. Of the −0.77, −0.03 comes from the electrons with the atoms held, and −0.74 from the atoms' shifts. The harvesting figure e₃₁,f²/ε is up to 2.2 GPa, with the normal along (x, y, z) = (0.01, 0.00, 1.00), where e₃₁,f is 0.76 C/m² in size and the film's relative permittivity is 30.4.", "In size, the largest longitudinal d is 6.7 pC/N, along (x, y, z) = (0.93, 0.00, 0.37). The largest voltage coefficient g of a plate with electrodes on its faces, which is d over the free crystal's permittivity, both along its normal, is 23.1 mV m/N, along (x, y, z) = (0.97, 0.00, 0.24). The largest shear coefficient of any cut is 9.2 pC/N in size, with the field along (x, y, z) = (0.58, 0.47, 0.67), and the shear in a plane that contains the field. The hydrostatic coefficient, which is the polarisation that an equal pressure on all sides gives, is 3.8 pC/N in size.", "For comparison, the crystal was relaxed again and calculated wholly in PBEsol, with a U of 2.4 eV on V. Its volume there is 1.6% smaller. Its gap on the k-mesh is then 0.42 eV. That gives a largest longitudinal e of 1.20 C/m² and d of 5.8 pC/N. That relaxation, and any run in PBEsol with phonons or Berry phases, count in this record's times, but not in its values.", "The remaining notes are on the crystal's structure and ground state.", "The magnetic order is undecided, since the runs disagree on how the lowest states rank."]}, "run_times": {"this_property": ["r²SCAN+U finite-difference Γ-point phonons with their ground state (19 atoms, 150 k-points, spin-polarised): 16 min on 16 vCPUs (AMD EPYC).", "r²SCAN+U single point with Berry-phase polarisation, 78 runs (19 atoms, spin-polarised): from 21 s (245 k-points) to 4.8 min (384 k-points) on 16 vCPUs, summing to 97 min.", "HSE06 single point (19 atoms, 36 k-points, spin-polarised): 3.5 min on 16 vCPUs (AMD EPYC).", "HSE06 DFPT permittivity and Born charges with their ground state (19 atoms, 36 k-points, further k-points of its own for the field's response, spin-polarised): 20 min on 32 vCPUs (Intel Xeon).", "PBEsol+U single point, 8 runs (19 atoms, spin-polarised): from 20 s to 36 s (both of those: 24 k-points, light settings) on 4 vCPUs (Intel Xeon), summing to 3.4 min.", "PBEsol+U single point, 2 runs (19 atoms, spin-polarised): 37 s (168 k-points) and 48 s (192 k-points) on 16 vCPUs (Intel Xeon).", "PBEsol+U search for the lowest filling of the orbitals, 2 runs (19 atoms, 12 k-points, spin-polarised, light settings): 20 s to 2.5 min each on 4 vCPUs (Intel Xeon).", "PBEsol+U relaxation (19 atoms, 90 k-points, spin-polarised, 8 steps): 21 s on 16 vCPUs (AMD EPYC).", "PBEsol+U single point with band energies, 3 runs (19 atoms, 168 k-points, spin-polarised): from 13 s (bands at 20 k-points) to 57 s (bands at 188 k-points) on 16 vCPUs, summing to 1.9 min.", "PBEsol+U DFPT Γ-point phonons, permittivity and Born charges with their ground state (19 atoms, 168 k-points, further k-points of its own for the field's response, spin-polarised): 5.4 min on 16 vCPUs (AMD EPYC).", "PBEsol+U single point with Berry-phase polarisation, 9 runs (19 atoms, 432 k-points, spin-polarised): 46 s to 3.2 min each on 16 vCPUs, summing to 13 min.", "Together these used 48 vCPU-hours."]}}